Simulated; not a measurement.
{"formula": "PaI4", "space_group": "C2/c", "property": "effective masses", "method": {"name": "r²SCAN+rVV10 without spin–orbit coupling or phonons, as the bare bands' conductivity masses, averaged over each edge's carriers at 300 K", "program": "The DFT code and BoltzTraP2 26.3.1"}, "notes": ["A carrier's mass is the harmonic mean over directions.", "The distance to the next band is the least at one k-point, among the states within 0.1 eV of the edge.", "The moments are held in their order, which a real crystal may have lost at 300 K. Another order, even of nearly the same energy, can halve or double a heavy mass.", "Values are capped at 50 mₑ. A heavier mass is only rough, and the interpolation's noise can make it far too light.", "In reality an actinide's 5f bands are much changed by spin–orbit coupling and by correlation, which are left out, so the figures for any edge that is made of them are only a rough guide.", "Coordinates of k are in the reciprocal axes of the conventional cell.", "The remaining notes are on the crystal's structure and ground state.", "Few compounds of Pa have been made, so a missing competing phase is likelier than usual.", "A partly filled 5f shell has several states in r²SCAN, and a calculation can end in one that is up to 0.1 eV per atom above the lowest, with another gap and another ranking of the magnetic orders.", "r²SCAN puts the filled 5f levels of protactinium too high and the empty ones too low, so the real gap may be much wider than r²SCAN's, as it was by 1.5 to 2 eV in our tests of three dioxides.", "With spin–orbit coupling a gap in r²SCAN+rVV10 is usually too narrow, so it needn't be nearer the real one than the gap without.", "r²SCAN+rVV10 can choose the wrong magnetic order, or give one to a crystal that really has none."], "caution": "Some of these results are doubtful; see the notes after them.", "values": {"electron_mass_mₑ": "over 50", "electron_masses_by_direction_mₑ": {"along c": "over 50", "along b": "over 50", "along a": "over 50"}, "electron_density_of_states_mass_mₑ": 21, "effective_density_of_conduction_states_at_300_K_per_cm3": 2.4e+21, "conduction_bottom_at": "near k = (0.67, 0, 0.33)", "distance_to_the_next_conduction_band_of_its_spin_eV": 0.11, "hole_mass_mₑ": "over 50", "hole_masses_by_direction_mₑ": {"along c": "over 50", "along b": "over 50", "along a": "over 50"}, "hole_density_of_states_mass_mₑ": 28, "effective_density_of_valence_states_at_300_K_per_cm3": 3.7e+21, "valence_top_at": "zone-boundary point k = (1, 0, 0)", "distance_to_the_next_valence_band_of_its_spin_eV": 1.12}, "structure": {"cell": {"a": 14.032, "b": 8.509, "c": 7.542, "beta": 90.16}, "sites": [["Pa", "4e", 0, 0.1552, 0.25], ["I", "8f", 0.1229, 0.1205, 0.9139], ["I", "8f", 0.1321, 0.3798, 0.4041]], "relaxed_in": "r²SCAN+rVV10", "starting_structure": "a guess, made by putting other elements into another crystal's structure, and relaxing or resizing it with learned potentials"}, "ground_state": {"method": "r²SCAN+rVV10", "program": "dft", "energy_above_hull_meV_per_atom": 14, "magnetic_order": "antiferromagnetic"}, "notes_on_the_results": {"notes": ["Electrons, whose edge lies at a point near k = (0.67, 0, 0.33): 75 mₑ along c, 120 along b and 820 along a, with a harmonic mean of 130. Their density-of-states mass, with all bands and valleys, is 20.8 mₑ. At the edge's own wavevector, the next band of its spin lies 0.19 eV higher. Among the states within 0.1 eV of the edge, that vertical distance falls to about 0.11 eV.", "The valence band comes within 0.02 eV of its top at a point near k = (0.67, 0, 0.33) too.", "Holes, whose edge lies at the zone-boundary point k = (1, 0, 0): 1600 mₑ along c, 6500 along b and 6900 along a, with a harmonic mean of 3200. Their band comes within 0.02 eV of that edge at a point near k = (0.67, 0, 0.33), where the gap counts as direct. Their density-of-states mass, with all bands and valleys, is 28.1 mₑ. At the edge's own wavevector, the next band of its spin lies 1.21 eV lower. Among the states within 0.1 eV of the edge, that vertical distance falls to about 1.12 eV.", "HSE06 puts the conduction bottom at zone-boundary point k = (0, 0, 0.5), so the electrons' masses may differ from these.", "The gap of these bands, 0.93 eV, is well under HSE06's, 2.86, so their edges may be other states than the real ones, or have other shapes.", "The remaining notes are on the crystal's structure and ground state.", "The crystal lies 14 meV per atom above another structure of this formula, one built by analogy with a form of ThI₄, in space group P2_1/c.", "The ground state's moments on protactinium are the spins alone, without the orbital moments that spin–orbit coupling brings. The real moments on protactinium, and their order, may be quite different, or they may vanish."], "on_the_method": {"known_error": "We have no test on magnets or on bands as narrow as its electrons' and holes', whose masses depend strongly on the functional, and whose real carriers often hop as small polarons."}}, "run_times": {"this_property": ["r²SCAN+rVV10 single point with band energies, 5 runs (10 atoms, 90 k-points, spin-polarised): from 32 s (bands at 1 k-point) to 3.4 min (bands at 320 k-points) on 16 vCPUs, summing to 7.1 min.", "BoltzTraP2, band interpolation and Boltzmann transport (10 atoms, 8 bands, 40 irreducible k-points): 4 s on 4 vCPUs (Intel Xeon).", "Together these used 1.9 vCPU-hours."]}}